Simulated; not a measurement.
{"formula": "Mg5SeS4", "space_group": "I4/mmm", "property": "Seebeck coefficient against doping and temperature", "of": {"carriers": "electrons"}, "method": {"name": "Boltzmann equation at a constant relaxation time, on HSE06's bands with spin–orbit coupling, as our own script fitted them to its levels and r²SCAN's", "program": "The DFT code and BoltzTraP2 26.3.1", "known_error": "In our only tests with gaps over 1 eV in r²SCAN, on three oxides and TiCoSb, whose gaps reach 2.2 eV, it fell short of all 14 measured coefficients, typically by a third. Our checks add no k-points between the lines that a note describes, so a value can occasionally be off by several times what they show, above all where many bands cross near an edge, as in a supercell."}, "notes": ["Each mass is that of one parabolic band with as many electrons and the same conductivity or Seebeck coefficient.", "The values without an axis are for grains of all orientations side by side.", "While one sign of carrier conducts, the coefficient depends on how the relaxation time changes with energy, and not on its length. The second set of values has scattering in proportion to the density of states, which in doped crystals missed measurements by more, nearly always falling short, and sometimes had the wrong sign.", "The highest power factor is sought among the dopings of 10¹⁷ to 10²¹ per cm³ that give the coefficient the carriers' own sign, and leave the Fermi level within 0.5 eV of the gap.", "Doping only moves the Fermi level in the static crystal's bands, which is crude at 10²¹ per cm³. Phonon drag and polarons are left out, and whether the crystal can be so doped or so heated isn't calculated.", "The remaining notes are on the crystal's structure and ground state.", "The gap in r²SCAN is typically 20 to 30% too narrow, by our tests."], "values": {"net_doping_per_cm3": [1e+18, 1e+19, 1e+20, 1e+21], "seebeck_coefficient_microvolt_per_K": {"300 K": [-446, -253, -88, -23], "600 K": [-534, -337, -154, -46], "900 K": [-588, -391, -203, -66]}, "seebeck_coefficient_with_scattering_by_density_of_states_microvolt_per_K": {"300 K": [-397, -208, -60, -10], "600 K": [-487, -291, -115, -21], "900 K": [-539, -342, -157, -34]}, "seebeck_coefficient_by_axis_microvolt_per_K": {"a": {"300 K": [-450, -257, -95, -23], "600 K": [-541, -344, -160, -46], "900 K": [-594, -396, -206, -68]}, "c": {"300 K": [-439, -245, -72, -25], "600 K": [-517, -320, -136, -45], "900 K": [-574, -377, -192, -62]}}, "conductivity_over_relaxation_time_1e18_per_ohm_m_s": {"300 K": [0.082, 0.82, 7.7, 64], "600 K": [0.077, 0.76, 7.2, 63], "900 K": [0.072, 0.72, 7.0, 62]}, "conductivity_over_relaxation_time_by_axis_1e18_per_ohm_m_s": {"a": {"300 K": [0.083, 0.83, 8.1, 70], "600 K": [0.081, 0.81, 7.9, 69], "900 K": [0.079, 0.79, 7.7, 69]}, "c": {"300 K": [0.081, 0.8, 6.8, 52], "600 K": [0.068, 0.67, 5.8, 51], "900 K": [0.06, 0.59, 5.4, 48]}}, "fermi_level_above_the_conduction_band_bottom_eV": {"300 K": [-0.07, 0.0, 0.1, 0.47], "600 K": [-0.19, -0.07, 0.08, 0.46], "900 K": [-0.34, -0.16, 0.05, 0.45]}, "conductivity_mass_in_electron_masses": {"300 K": [0.34, 0.34, 0.37, 0.44], "600 K": [0.37, 0.37, 0.39, 0.45], "900 K": [0.39, 0.39, 0.4, 0.46]}, "seebeck_mass_in_electron_masses": {"300 K": [0.69, 0.69, 0.67, 0.78], "600 K": [0.68, 0.68, 0.68, 0.77], "900 K": [0.7, 0.7, 0.71, 0.76]}, "highest_power_factor_over_relaxation_time_1e10_W_per_m_K2_s": {"300 K": 6.9, "600 K": 17, "900 K": 33}, "doping_at_that_power_factor_per_cm3": {"300 K": 4e+19, "600 K": 1e+20, "900 K": 4e+20}, "seebeck_coefficient_at_that_power_factor_microvolt_per_K": {"300 K": -144, "600 K": -143, "900 K": -113}, "gap_of_these_bands_eV": 3.43}, "structure": {"cell": {"a": 3.722, "c": 26.274}, "sites": [["Mg", "2a", 0, 0, 0], ["Mg", "4e", 0, 0, 0.2003], ["Mg", "4e", 0, 0, 0.3964], ["Se", "2b", 0, 0, 0.5], ["S", "4e", 0, 0, 0.1018], ["S", "4e", 0, 0, 0.2989]], "relaxed_in": "r²SCAN", "starting_structure": "a calculated one from the Alexandria database"}, "ground_state": {"method": "r²SCAN", "program": "dft", "energy_above_hull_meV_per_atom": 13, "magnetic_order": "none"}, "notes_on_the_results": {"notes": ["The bands are r²SCAN's, corrected by a fit to HSE06's own levels at 44 k-points. Near the edges the fit misses a point that is left out of it by about 1 meV, on average.", "The bands have a gap of 3.43 eV, against a gap of 3.15 eV in r²SCAN with spin–orbit coupling.", "The sums count the calculated bands' states within 1.2 eV of the band edges, with BoltzTraP2's limit on the Fermi function's argument (fd._FD_XMAX) set to 60. For the second set, our script finds the mean squared velocity at each energy in bins of 0.005 meV, on up to eight randomly shifted k-meshes.", "BoltzTraP2 interpolated the bands from 543 k-points that symmetry leaves distinct, and misses further points near the edges by about 1 meV. The crystal's lattice planes lie up to 13.1 Å apart, so each k-point near a band edge was put on a line of 16 across the zone, at right angles to those planes. As a check, the sums were repeated with lines of half as many, and with a Fourier series that is smoother from one line to the next, each time with other random shifts. That changes the given tables of Seebeck coefficients and conductivities by 3% or less, with a coefficient's size taken as at least 86 μV/K and at most 500."]}, "run_times": {"this_property": ["r²SCAN+SOC single point with band energies, 6 runs (10 atoms, 49 k-points): from 12 s (bands at 30 k-points) to 39 s (bands at 129 k-points) on 16 vCPUs, summing to 2.5 min.", "r²SCAN+SOC single point with band energies, 2 runs (10 atoms, 49 k-points): 9 s (bands at 3 k-points) and 11 s (bands at 6 k-points) on 4 vCPUs (AMD EPYC).", "Gaussian-process model of a hybrid's correction to the bands, 3 runs: 1 s each on 4 vCPUs (AMD EPYC), summing to 3 s.", "HSE06+SOC single point with band energies, 2 runs (10 atoms, 25 k-points, light settings): 85 s (bands at 21 k-points) and 2.5 min (bands at 17 k-points) on 16 vCPUs.", "BoltzTraP2, band interpolation and Boltzmann transport, 3 runs (10 atoms, 10 bands): from 46 s to 54 s (both of those: 543 irreducible k-points) on 4 vCPUs (AMD EPYC), summing to 2.5 min.", "Together these used 1.9 vCPU-hours."]}}